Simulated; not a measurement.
{"formula": "Rb3AgMn2Br8", "space_group": "P-3m1", "property": "orbital make-up of the electronic states", "method": {"name": "r²SCAN+U+rVV10 (U = 1.7 eV on Mn), with Löwdin's projections of the states", "program": "our DFT code", "known_error": "In our tests on eleven compounds of Cr to Ni, VASP's U, which acts on other orbitals than our DFT code's, gave the d states 1 to 9 points more of the valence edge, in one made the lowest empty state another band's, and moved the d states' centre up by up to 0.4 eV and the anion's p down by up to 0.6 in the five where those were compared, while another choice of orbitals often changes a share by 10 to 60% of itself."}, "notes": ["Our DFT code projects the states on free atoms' orbitals, made orthogonal by Löwdin's method, and our own script averages over energy, so counts and shares are approximate.", "A shell's centre is the mean energy of the middle 80% of its filled states, over all its element's atoms, and its marks are the means around their 10% and 90% points. Its count includes its share of the bonds, so a formally empty shell has one too.", "Energies are from the valence-band top, and states are counted down to −12 eV, or −17 for Rb 4p and Br 4p. A shell may have gaps between its marks, so its centre is a mean and needn't be a level. Weight in a distant band can pull a mark far out, and the centre too.", "The U lowers the filled states of the shell that it acts on and raises the empty ones, so these figures depend on its size.", "The shares of the highest filled and the lowest empty state are means over any states that are degenerate with them. Those within 0.3 eV can differ, since a flatter band nearby can outweigh that state.", "These states are calculated without spin–orbit coupling, which would split Br 4p and Rb 4p.", "The remaining notes are on the crystal's structure and ground state.", "In our tests on five chlorides and bromides, the gap in r²SCAN with a U was up to 1.5 eV too narrow.", "r²SCAN+U+rVV10 can choose the wrong magnetic order, or give one to a crystal that really has none."], "caution": "Some of these results are doubtful; see the notes after them.", "values": {"filled_shells": {"Rb 4p": {"electrons_per_atom": 6.0, "centre_eV": -10.22, "lower_mark_eV": -10.3, "upper_mark_eV": -10.2}, "Ag 4d": {"electrons_per_atom": 9.9, "centre_eV": -2.33, "lower_mark_eV": -3.7, "upper_mark_eV": -0.9}, "Mn 3d": {"electrons_per_atom": 5.2, "centre_eV": -3.33, "lower_mark_eV": -4.3, "upper_mark_eV": -1.1}, "Br 4p": {"electrons_per_atom": 5.7, "centre_eV": -2.07, "lower_mark_eV": -3.9, "upper_mark_eV": -1.0}}, "shares_within_0.3_eV_of_the_valence_band_top_percent": {"Br 4p": 62, "Ag 4d": 23, "Mn 3d": 12, "the rest": 3}, "shares_within_0.3_eV_of_the_conduction_band_bottom_percent": {"Mn 3d": 13, "Br 4p": 5, "the rest": 81}, "shares_of_the_highest_filled_state_percent": {"Br 4p": 65, "Ag 4d": 21, "Mn 3d": 12, "the rest": 2}, "shares_of_the_lowest_empty_state_percent": {"Mn 3d": 8, "Br 4p": 3, "the rest": 89}}, "structure": {"cell": {"a": 7.588, "c": 9.651}, "sites": [["Rb", "1a", 0, 0, 0], ["Rb", "2d", "1/3", "2/3", 0.3959], ["Ag", "1b", 0, 0, 0.5], ["Mn", "2d", "1/3", "2/3", 0.8063], ["Br", "2d", "1/3", "2/3", 0.0587], ["Br", "6i", 0.1629, 0.8371, 0.6887]], "relaxed_in": "r²SCAN+U+rVV10 (U = 1.7 eV on Mn)", "starting_structure": "a calculated one from the Alexandria database"}, "ground_state": {"method": "r²SCAN+U+rVV10", "program": "our DFT code", "energy_above_hull_meV_per_atom": 64, "magnetic_order": "antiferromagnetic"}, "notes_on_the_results": {"notes": ["The highest energy at which Rb 4p holds most of the states is −10.14 eV, and the next band begins 5.30 eV above that.", "The rest of the states lies in shells that aren't named, such as most elements' outer s, or in no orbital, as between the atoms. At the conduction-band bottom it is so large that the named shells are a poor description. Most metals' empty p shells aren't projected on, so their neighbours' counts and shares take in part of that weight."]}, "run_times": {"this_property": ["Our DFT code, r²SCAN+U+rVV10 single point with density of states (28 atoms, 36 k-points, 240-point k-mesh for the density of states, spin-polarised): 4.3 min on 16 vCPUs (Intel Xeon)."]}}